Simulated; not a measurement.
{"material": "amorphous La₅₈Si₂₄Hf₁₈ oxide", "family": "amorphous high-κ oxides", "design": {"base": "La", "second": "Hf", "second_percent": 18, "third": "Si", "third_percent": 24, "fourth": null, "fourth_percent": 0, "nitrogen": 0}, "nominal_atomic_percent": {"Hf": 6.64, "La": 21.4, "O": 63.1, "Si": 8.86}, "method": "One cell of this glass, which learned potentials quenched from the melt and DFT then relaxed. One cell's values scatter about the glass's. Springs kept the hot anions from pairing. So fast a quench leaves more disorder than a real glass has, and the composition may really crystallise or unmix. VASP then calculated the cells in r²SCAN+rVV10 at one k-point, without spin. A cell counts as relaxed if no force is over 0.15 eV/Å. A learned potential proposes how the ions follow a strain or a field, and directions in which it slides are pinned. That can leave one cell's modulus a fifth too high. The moduli are Voigt's averages, an upper bound. Neighbours are counted within 1.32 times the cation's usual distance to its three nearest anions, and their means are over the cations. The mean bond length averages each kind of bond's median. The formation energy is from the elements' crystals and molecules, whose runs had their own cutoff and k-meshes, with no correction. The electrons' responses are plain r²SCAN's. The spectrum is of independent electrons on a finer mesh, with the empty bands raised by HSE06's shift. Tauc's line is fitted where α is 30,000 to 200,000 per cm, and no gap is given where it ends well below the cells' lowest transitions. The index is at 633 nm, from ε∞ in a finite field, with that spectrum's dispersion.", "check_against_measurements": {"summary": "Against measurements on dense films and bulk glasses of oxides and oxynitrides, this method's mean error, and its root-mean-square error in a change, were: density 1% low and 5% (45 cases); Young's modulus 18% low and 21% (29 cases); index 1% high and 3% (34 cases); dielectric constant κ 3% low and 37% (76 cases); Tauc gap 13% low and 23% (31 cases, and 1 with no value). Over amorphous materials of all sorts, they were 1% high and 2% for 50 bond lengths, and 1% high and 13% for 53 coordination numbers. No formation energy or thermal conductivity was compared.", "properties": {"density": {"bar": "met", "least_change_taken_as_resolved": "12%"}, "Young's modulus": {"bar": "missed, with an error in a change of 21% (23% among films), against a bar of 11% and 64% for predicting no change", "least_change_taken_as_resolved": "26%"}, "refractive index": {"bar": "missed, with an error in a change of 4.1% among films, against a bar of 3.5% and 19% for predicting no change", "least_change_taken_as_resolved": "7%"}, "dielectric constant κ": {"bar": "missed, with an error in a change of 37% (45% among films), against a bar of 15% and 90% for predicting no change", "least_change_taken_as_resolved": "57%"}, "Tauc gap": {"bar": "missed, with an error in a change of 23%, against a bar of 9% and 39% for predicting no change", "least_change_taken_as_resolved": "26%"}, "mean bond length": {"bar": "missed, with an error in a change of 2.7% among films, against a bar of 2% and 22% for predicting no change", "least_change_taken_as_resolved": "4%"}, "mean coordination number": {"bar": "missed, with an error in a change of 13% (15% among films), against a bar of 10% and 69% for predicting no change", "least_change_taken_as_resolved": "17%"}}}, "known_limit": "In the comparison with measurements, five of nine films with much La or Zr had a calculated κ of 1.6 to 1.8 times the measured one, though two of LaLuO₃ had a third too little. So a rise in κ that comes from adding either may not be real.", "atoms_in_the_cell": {"Hf": 7, "La": 22, "O": 65, "Si": 9}, "density_g_per_cm3": 6.081, "youngs_modulus_gpa": 91.248, "mean_coordination": 6.263, "mean_bond_length_angstrom": 2.309, "formation_energy_ev_per_atom": -3.611, "static_dielectric_constant": 18.5, "refractive_index": 1.948, "tauc_gap_ev": 5.659, "bulk_modulus_gpa": 85.744, "shear_modulus_gpa": 34.495, "electronic_dielectric_constant": 3.699, "hse06_gap_between_levels_at_gamma_ev": 5.298, "failures": [], "structure_from_the_learned_potential": {"cubic_cell_side_angstrom": 11.544, "positions_angstrom": {"Hf": [[8.748, 11.234, 6.565], [5.269, 10.982, 8.287], [2.263, 2.654, 2.481], [6.576, 8.538, 2.689], [1.039, 8.478, 0.502], [5.408, 9.405, 5.404], [2.882, 2.668, 8.459]], "La": [[4.908, 5.286, 6.96], [11.26, 4.683, 1.949], [3.661, 1.306, 5.192], [1.293, 4.469, 5.598], [3.194, 10.179, 2.392], [7.621, 0.429, 3.24], [8.525, 3.747, 5.897], [7.105, 10.228, 11.398], [2.292, 11.134, 9.97], [1.344, 5.594, 9.93], [4.257, 8.335, 10.558], [7.255, 8.08, 8.053], [10.852, 2.406, 8.348], [10.934, 1.245, 4.461], [10.716, 11.517, 0.678], [9.314, 7.433, 0.74], [3.339, 6.045, 2.076], [2.439, 8.409, 6.542], [7.843, 4.584, 9.702], [5.139, 1.614, 11.304], [9.484, 8.173, 5.134], [10.661, 8.894, 9.135]], "O": [[0.748, 1.917, 1.133], [1.415, 10.51, 0.56], [3.014, 8.138, 1.071], [1.669, 8.236, 10.142], [5.194, 7.111, 3.51], [0.131, 6.6, 0.392], [8.251, 9.279, 1.918], [3.728, 5.949, 11.167], [2.977, 3.371, 4.173], [5.61, 6.264, 9.35], [8.894, 4.968, 0.863], [2.467, 2.282, 10.605], [8.641, 1.166, 8.042], [10.687, 9.178, 0.001], [9.303, 9.415, 7.383], [5.726, 4.044, 10.82], [4.34, 2.733, 1.742], [6.964, 3.382, 2.018], [5.672, 10.169, 3.322], [3.733, 4.452, 9.112], [5.902, 8.325, 0.817], [1.241, 3.84, 8.206], [1.991, 4.369, 1.392], [0.144, 3.75, 10.827], [9.123, 4.1, 3.38], [0.968, 10.08, 7.852], [6.649, 0.539, 9.633], [3.543, 9.185, 4.666], [11.32, 6.695, 8.411], [5.158, 4.652, 3.241], [5.126, 7.956, 6.731], [6.718, 0.547, 1.064], [6.66, 5.406, 5.229], [4.237, 10.851, 11.401], [1.446, 0.014, 5.506], [1.349, 6.18, 3.482], [8.892, 6.733, 7.167], [3.681, 9.815, 8.638], [10.87, 2.913, 6.075], [4.155, 1.057, 8.926], [8.506, 1.428, 5.302], [7.363, 5.997, 2.678], [5.747, 2.031, 3.939], [9.724, 0.808, 2.5], [2.712, 0.762, 3.06], [10.798, 0.268, 6.902], [0.504, 3.133, 3.493], [10.778, 5.643, 5.944], [7.168, 8.429, 4.7], [0.419, 8.152, 5.108], [4.614, 11.073, 6.345], [9.767, 4.533, 8.19], [8.531, 2.445, 10.245], [2.729, 6.146, 6.597], [1.574, 1.103, 7.874], [6.873, 10.368, 6.919], [1.005, 8.733, 2.605], [0.174, 1.126, 10.326], [6.951, 4.156, 7.698], [9.05, 11.334, 10.334], [3.686, 3.121, 6.738], [6.11, 9.458, 9.454], [8.673, 7.773, 10.073], [10.492, 7.149, 3.091], [9.242, 10.496, 4.787]], "Si": [[10.263, 5.905, 7.442], [4.742, 5.143, 10.197], [6.141, 5.838, 3.803], [8.224, 1.004, 9.596], [0.915, 2.36, 11.132], [0.841, 11.447, 6.984], [5.515, 3.108, 2.782], [0.472, 7.563, 3.596], [8.118, 4.53, 2.214]]}}, "structure_relaxed_by_dft": {"cubic_cell_side_angstrom": 11.52, "positions_angstrom": {"Hf": [[8.69, 11.245, 6.575], [5.258, 10.951, 8.284], [2.217, 2.641, 2.436], [6.622, 8.525, 2.689], [1.043, 8.412, 0.452], [5.406, 9.4, 5.374], [2.87, 2.601, 8.42]], "La": [[4.92, 5.192, 6.931], [11.191, 4.69, 1.97], [3.625, 1.237, 5.125], [1.312, 4.404, 5.584], [3.202, 10.099, 2.349], [7.565, 0.488, 3.24], [8.562, 3.787, 5.891], [6.918, 10.325, 11.449], [2.253, 11.044, 9.915], [1.394, 5.452, 9.998], [4.27, 8.267, 10.535], [7.212, 8.006, 7.994], [10.808, 2.375, 8.358], [10.872, 1.222, 4.447], [10.632, 11.411, 0.667], [9.268, 7.451, 0.704], [3.368, 5.926, 2.065], [2.474, 8.338, 6.538], [7.928, 4.696, 9.737], [5.027, 1.717, 11.282], [9.521, 8.222, 5.121], [10.634, 8.645, 9.001]], "O": [[0.694, 1.847, 1.15], [1.41, 10.436, 0.519], [2.993, 8.025, 1.08], [1.746, 8.183, 10.101], [5.164, 7.186, 3.562], [0.101, 6.56, 0.35], [8.238, 9.365, 1.869], [3.739, 5.873, 11.134], [2.944, 3.357, 4.125], [5.575, 6.27, 9.296], [8.838, 5.008, 0.88], [2.423, 2.241, 10.603], [8.594, 1.146, 8.068], [10.668, 9.105, 11.366], [9.227, 9.502, 7.464], [5.81, 4.064, 10.813], [4.287, 2.965, 1.742], [6.891, 3.477, 2.059], [5.69, 10.153, 3.321], [3.806, 4.322, 9.101], [5.89, 8.29, 0.848], [1.25, 3.781, 8.213], [1.916, 4.342, 1.307], [0.073, 3.662, 10.786], [9.065, 4.157, 3.406], [0.941, 9.997, 7.78], [6.571, 0.643, 9.649], [3.513, 9.259, 4.669], [0.057, 6.565, 8.287], [5.16, 4.697, 3.459], [5.105, 7.94, 6.687], [6.526, 0.688, 1.121], [6.758, 5.556, 5.304], [4.271, 10.746, 11.359], [1.395, 0.041, 5.462], [1.373, 6.167, 3.414], [9.193, 6.975, 7.263], [3.703, 9.743, 8.613], [10.874, 2.879, 6.076], [4.103, 1.006, 8.942], [8.457, 1.47, 5.294], [7.316, 6.075, 2.701], [5.673, 2.036, 3.927], [9.661, 0.818, 2.471], [2.778, 0.764, 2.94], [10.744, 0.267, 6.893], [0.483, 3.117, 3.473], [10.714, 5.564, 5.843], [7.202, 8.403, 4.696], [0.455, 8.116, 5.08], [4.589, 11.073, 6.355], [9.793, 4.563, 8.15], [8.572, 2.519, 10.2], [2.778, 6.072, 6.528], [1.551, 1.042, 7.873], [6.827, 10.343, 6.85], [0.966, 8.735, 2.556], [0.135, 1.043, 10.301], [7.004, 4.265, 7.696], [8.91, 11.375, 10.455], [3.652, 3.045, 6.689], [6.183, 9.443, 9.416], [8.651, 7.38, 10.023], [10.464, 7.132, 3.072], [9.242, 10.511, 4.792]], "Si": [[10.39, 5.882, 7.387], [4.782, 5.104, 10.158], [6.143, 5.941, 3.897], [8.164, 1.068, 9.634], [0.858, 2.282, 11.121], [0.803, 11.396, 6.951], [5.459, 3.189, 2.839], [0.484, 7.543, 3.555], [8.06, 4.6, 2.24]]}}, "run_times": ["melt and quench on the learned potential PET-MAD-S 1.6 (with VASP's single points, to correct its pressure), 6 runs (100 to 103 atoms): 6,574 to 8,392 s each on 4 vCPUs (AMD EPYC).", "r²SCAN+rVV10 relaxation in VASP, 6 runs (100 to 103 atoms): 349 to 3,306 s each on 16 vCPUs (AMD EPYC, Intel Xeon).", "r²SCAN response to a field in VASP, 4 runs (100 to 103 atoms): 1,968 to 4,030 s each on 16 vCPUs (AMD EPYC, Intel Xeon).", "r²SCAN+rVV10 force constants in VASP, 4 runs (100 to 103 atoms): 858 to 2,227 s each on 16 vCPUs (AMD EPYC, Intel Xeon).", "r²SCAN+rVV10 elastic constants in VASP, 6 runs (100 to 103 atoms): 1,365 to 3,761 s each on 16 vCPUs (AMD EPYC).", "HSE06 levels in VASP, 4 runs (100 to 103 atoms): 308 to 550 s each on 16 vCPUs (AMD EPYC, Intel Xeon).", "r²SCAN optical spectrum in VASP, 4 runs (100 to 103 atoms): 916 to 1,964 s each on 16 vCPUs (AMD EPYC, Intel Xeon)."]}